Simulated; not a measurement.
{"formula": "CaAu3Al7", "space_group": "R-3c", "property": "surface energy and work function", "of": {"face": "(0 0 0 1)", "terminations": ["Ca, with 3 Al at 0.61 Å beneath it as cut", "3 Al, with Au3Al at 1.15 Å beneath it as cut"]}, "method": {"name": "r²SCAN on a slab", "program": "dft", "known_error": "In our r²SCAN tests, work functions were 0.2 eV too low on average and up to 0.7 (37 faces of 16 crystals), and five elements' mean surface energies within 21% of measurement; compounds' are untested."}, "notes": ["The surface stress is rough: in our test on one face of a metal, it went from 0.8 to 1.9 N/m with the mesh and the thickness.", "The cut breaks 16.0 Al–Al (2.87 to 2.88 Å), 10.7 Au–Al (2.59 Å), 10.7 Ca–Al (3.34 to 3.36 Å) and 5.3 Ca–Au (3.24 Å) bonds per nm², for the two new faces together.", "The slab's two sides differ, so its energy and stress are their means, and any pair of numbers is in the order of the terminations.", "The slab is bare and stoichiometric. A learned potential (PET-OMat) chose its cut and starting positions, from which r²SCAN relaxed it, with its middle held. A reconstruction may have been missed, and no other thickness was tried.", "The values leave out spin–orbit coupling."], "values": {"mean_surface_energy_J_per_m2": 1.39, "work_function_eV": [3.12, 4.2], "mean_tensile_surface_stress_averaged_over_directions_N_per_m": 0.3, "outer_atoms_move_out_from_slab_middle_A": [{"Ca": -0.15}, {"Al": -0.24}]}, "structure": {"cell": {"a": 8.05, "c": 21.233}, "sites": [["Ca", "6b", 0, 0, 0], ["Au", "18e", 0.3254, 0, 0.25], ["Al", "6a", 0, 0, 0.25], ["Al", "36f", 0.0098, 0.2048, 0.1377]], "relaxed_in": "r²SCAN", "starting_structure": "a calculated one from the Materials Cloud three-dimensional crystals database, as copied in the data set Massive Atomic Diversity", "slab": {"atoms": 44, "thickness_A": 14.2, "surface_cell": {"a": 8.05, "b": 8.05, "gamma": 120.0}}}, "ground_state": {"method": "r²SCAN", "program": "dft", "energy_above_hull_meV_per_atom": 13, "magnetic_order": "none"}, "notes_on_the_results": {"notes": ["Another cut of this face gives 1.37 J/m²."]}, "run_times": {"this_property": ["The learned potential PET-OMat, first guess at the structure, which DFT may not use (22 atoms): 9 s on 4 vCPUs (AMD EPYC).", "The learned potential PET-OMat, screening and relaxations of candidate slabs, 3 runs (at most 112 atoms): from 2.0 min (1 face) to 6.0 min (14 faces) on 16 vCPUs (AMD EPYC), summing to 10 min.", "r²SCAN relaxation in a fixed cell, 7 runs (cell with vacuum): from 39 s (44 atoms, 25 k-points, 5 steps) to 2.5 min (66 atoms, 15 k-points, 6 steps) on 16 vCPUs (AMD EPYC), summing to 14 min.", "r²SCAN single point, 12 runs: from 34 s (22 atoms, 490 k-points) to 2.4 min (66 atoms, 28 k-points, cell with vacuum) on 16 vCPUs (AMD EPYC), summing to 20 min.", "Together these used 12 vCPU-hours.", "These runs were for 7 cuts of its faces together."]}}